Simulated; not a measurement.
{"formula": "NiInIO6", "space_group": "P4_2nm", "property": "electric field gradients and quadrupole couplings", "method": {"name": "r²SCAN", "program": "our DFT code", "known_error": "In our tests on 74 crystals, none a known magnet or with a U, 83 quadrupole couplings lay typically 10% from the measured ones, but small ones can be far off, and in four salts with nearly degenerate d orbitals Fe's Mössbauer splittings were mostly 1.6 to 3 times too large."}, "notes": ["The gradients are for atoms at rest. Vzz is the tensor's principal value of largest size. A coupling is the size of eQVzz/h, for the isotope's tabulated quadrupole moment Q (Stone, IAEA, INDC(NDS)-0833, 2021). A site's number counts its element's sites in the structure's order.", "Spin–orbit coupling is left out, which can move the gradients at and beside In and I. In our tests it moved some heavy elements' by next to nothing, and Bi's in Bi₂Se₃ by over half.", "The gradient at Ni is less sure than the known error says. In our repeats of gradients over 0.3 × 10²¹ V/m² that passed our other checks, our DFT code's and VASP's sizes differed by over a quarter at 17 of 48 sites of Ni and 12 of 44 of Ir, against 4% of all others.", "The gradients are those of the magnetic state, whose order, uneven filling of the orbitals or slight distortion can give a site a gradient or an asymmetry that the structure's symmetry forbids. Where it makes a site's atoms differ, the largest is given. An NQR line leaves out the hyperfine field of that order, which would split it.", "The remaining notes are on the crystal's structure and ground state.", "r²SCAN can choose the wrong magnetic order, or give one to a crystal that really has none."], "caution": "The crystal's structure or ground state is in some doubt; see the notes after the results.", "structure": {"cell": {"a": 4.716, "c": 9.305}, "sites": [["Ni", "2a", 0, 0, 0], ["In", "2a", 0, 0, 0.3293], ["I", "2a", 0, 0, 0.6655], ["O", "4c", 0.1821, 0.1821, 0.8217], ["O", "4c", 0.1924, 0.1924, 0.5162], ["O", "4c", 0.2162, 0.2162, 0.161]], "relaxed_in": "r²SCAN", "starting_structure": "a calculated one from the Alexandria database"}, "values": {"sites": {"Ni": {"Vzz_1e21_V_per_m2": -0.79, "asymmetry": 0.74, "isotope": "61Ni", "quadrupole_coupling_size_MHz": 3.1, "highest_NQR_line_MHz": 1.68}, "In": {"Vzz_1e21_V_per_m2": 4.03, "asymmetry": 0.22, "isotope": "115In", "quadrupole_coupling_size_MHz": 75.1, "highest_NQR_line_MHz": 12.5}, "I": {"Vzz_1e21_V_per_m2": 1.61, "asymmetry": 0.75, "Vzz_axis": "at right angles to c (towards a neighbouring O)", "isotope": "127I", "quadrupole_coupling_size_MHz": 26.7, "highest_NQR_line_MHz": 7.37}, "O1": {"Vzz_1e21_V_per_m2": 14.7, "asymmetry": 0.65, "isotope": "17O", "quadrupole_coupling_size_MHz": 9.09, "highest_NQR_line_MHz": 2.55}, "O2": {"Vzz_1e21_V_per_m2": 15.3, "asymmetry": 0.72, "isotope": "17O", "quadrupole_coupling_size_MHz": 9.47, "highest_NQR_line_MHz": 2.62}, "O3": {"Vzz_1e21_V_per_m2": 15.9, "asymmetry": 0.56, "isotope": "17O", "quadrupole_coupling_size_MHz": 9.86, "highest_NQR_line_MHz": 2.8}}}, "ground_state": {"method": "r²SCAN", "program": "our DFT code", "energy_above_hull_meV_per_atom": 2, "magnetic_order": "antiferromagnetic"}, "notes_on_the_results": {"notes": ["By Löwdin's projections, I's p orbital along the axis of Vzz holds 0.83 electrons, and the two across it 0.82 each on average. These counts move charge from anions to cations, so they compare only between sites with like neighbours, and to about 0.03 electron. In our tests an imbalance of under 0.2 electron followed the gradient poorly.", "The remaining notes are on the crystal's structure and ground state.", "Without a U, the gap in r²SCAN of a compound with moments on an open d shell can be several times too narrow."]}, "run_times": {"this_property": ["Our DFT code, r²SCAN single point with electric field gradients (36 atoms, 96 k-points, spin-polarised): 2.0 min on 16 vCPUs (AMD EPYC).", "Our DFT code, r²SCAN single point (36 atoms, 96 k-points, spin-polarised): 2.4 min on 16 vCPUs (AMD EPYC).", "Together these used 71 vCPU-minutes."]}}